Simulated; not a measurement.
{"formula": "CoPd9Au2", "space_group": "P4/mmm", "property": "magnetocrystalline anisotropy and orbital moments", "method": {"name": "r²SCAN with spin–orbit coupling, in the projected form, by second variation, summed by tetrahedra", "program": "dft", "known_error": "On 20 ferromagnetic metals in our tests, given their measured structures and orders, it had the measured easy direction for 16 and the anisotropy constant within a factor of two for 10, but another order can reverse its sign. r²SCAN has no unique form for spins that can tilt. On 60 random magnets with small cells, in the DFT code but with smearing, older PAW data and coarser k-meshes, the spin–orbit part in its multicollinear form, which we trust less, differed from the projected form's by a median of 21%, and had the other sign for 6. In the projected form, second variation came within 10% of self-consistent runs for 56 of the 58 of those that had both."}, "notes": ["The anisotropy field is 2K/M, the magnetic hardness is √(K/μ₀M²), and the bound on the energy product is for a coercivity as large as that field.", "With so heavy an element, second variation can be a third off a self-consistent result.", "The anisotropy is for 0 K, and includes the dipolar energy. We haven't tested the orbital moments against measurements.", "An element's sites are numbered as they come in the structure.", "The remaining notes are on the crystal's structure and ground state.", "r²SCAN puts the magnetic metals Cr, Fe and Co too low in energy beside many of their compounds, so one that has been made can seem unstable, most of all where that element is among its competing phases.", "r²SCAN can give a metal moments that are too large, or that the real one lacks, and can choose the wrong order."], "values": {"anisotropy_constant_MJ_per_m3": 0.75, "anisotropy_energy_meV_per_magnetic_atom": 0.86, "easy_axis": "c", "direction_is_clear_of_the_k_point_error": true, "anisotropy_field_T": 7.1, "magnetic_hardness_parameter": 3.63, "bound_on_the_energy_product_kJ_per_m3": 14, "spin_magnetisation_T": 0.27, "orbital_moments_μB": {"spins along c": {"Co": 0.094, "Pd1": 0.038, "Pd2": 0.01, "Pd3": 0.017, "Pd4": 0.031, "Au": 0.012}, "spins along a": {"Co": 0.091, "Pd1": 0.039, "Pd2": 0.014, "Pd3": 0.021, "Pd4": 0.025, "Au": 0.008}}}, "structure": {"cell": {"a": 3.926, "c": 11.777}, "sites": [["Co", "1a", 0, 0, 0], ["Pd", "1c", 0.5, 0.5, 0], ["Pd", "2e", 0, 0.5, 0.5], ["Pd", "2h", 0.5, 0.5, 0.3276], ["Pd", "4i", 0, 0.5, 0.1573], ["Au", "2g", 0, 0, 0.3296]], "relaxed_in": "r²SCAN", "starting_structure": "a calculated one from the Alexandria database"}, "ground_state": {"method": "r²SCAN", "program": "dft", "energy_above_hull_meV_per_atom": 9, "magnetic_order": "ferromagnetic"}, "notes_on_the_results": {"notes": ["Spin–orbit coupling is added to the collinear state by second variation. In r²SCAN the spin moments within atomic spheres are Co 2.35, Pd1 0.34, Pd2 0.11, Pd3 0.16, Pd4 0.28 μB. The magnetic atoms are taken to be those of Co.", "The easy axis is c. Spins at right angles to it, along a, cost 0.86 meV per magnetic atom more, so K = 0.75 MJ/m³, to within about 0.08 from the k-points and how they are summed.", "In meV per magnetic atom, the energy along a less that along c is made of +0.69 from spin–orbit coupling in second variation with smearing, +0.19 from removing the smearing and −0.03 from the dipolar fields between the atoms (without a sample's shape). Half the change in each element's spin–orbit energy is Co −0.02, Pd +0.61, Au −0.05. That splits what two elements cause together equally between them, and would add up to the first part if second order were exact.", "Orbital moments are means over a site's atoms, projected on orthogonalised (Löwdin) atomic orbitals, in second variation, and positive where parallel to the atom's spin.", "The dipolar part is summed over the spin density of the run without spin–orbit coupling. It leaves out each atom's field on itself, taking an atom to be all the points that lie nearest to it.", "In its projected form, r²SCAN sees the spin density only along the direction that is being tested, so a tilt of the spins away from that direction has no exchange field.", "The finest k-mesh has 5,400 points. The directions' energies are summed on it by tetrahedra, which have no smearing but converge more slowly with the k-mesh. The density, the spin and orbital moments and the elements' shares have a Gaussian smearing of 0.1 eV. The PAW data and the cutoff, of 561 eV, are the defaults of the DFT code."]}, "run_times": {"this_property": ["r²SCAN single point (12 atoms, 200 k-points, spin-polarised): 1.7 min on 4 vCPUs (Intel Xeon).", "NumPy and SciPy, dipolar sum over the spin density: 17 s on 4 vCPUs (Intel Xeon).", "r²SCAN single point with force-theorem magnetic anisotropy, continued from the converged state, 2 runs (12 atoms, 200 k-points, spin-polarised): 11 min (1,600-point k-mesh for the non-self-consistent bands) and 22 min (5,400-point k-mesh for the non-self-consistent bands) on 4 vCPUs (Intel Xeon).", "Together these used 2.3 vCPU-hours."]}}